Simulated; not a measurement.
{"formula": "RbClO4", "space_group": "F-43m", "property": "relaxed structure and formation energy", "method": {"name": "r²SCAN", "program": "dft", "known_error": "On oxides and halides in our tests, it missed measured formation enthalpies by 0.07 eV per atom and volumes by 1% on average. Its competing phases and elements may have used one too. Put on one zero, their energies agreed within 0.13 meV per atom in nine of ten, but about one magnetic run in fifty ended in another state."}, "notes": ["A learned potential took the relaxation's first steps, and DFT finished it. No distortion of lower symmetry was looked for, except any that an order of spins or orbitals brings, so the crystal may be unstable against one.", "The hull is built from a list of measured and predicted phases of these elements, in the same method. Most of those were relaxed by a learned potential and then loosely by DFT, which in a few left the potential's cell as it was.", "The formation energy is relative to bcc Rb, Cl₂ molecules and O₂ molecules.", "A real form can lie above another if it is made at high pressure or temperature. DFT can also misrank two forms, as r²SCAN puts rutile above anatase, and hcp Co above bcc.", "The gap in r²SCAN is typically 20 to 30% too narrow, by our tests."], "structure": {"cell": {"a": 7.614}, "sites": [["Rb", "4a", 0, 0, 0], ["Cl", "4b", 0.5, 0.5, 0.5], ["O", "16e", 0.39, 0.39, 0.39]], "relaxed_in": "r²SCAN", "before_relaxation": {"source": "a calculated one from the Materials Project", "space_group": "F-43m", "cell": {"a": 7.52}, "sites": [["Rb", "4a", 0, 0, 0], ["Cl", "4b", 0.5, 0.5, 0.5], ["O", "16e", 0.3898, 0.3898, 0.3898]]}}, "values": {"formation_energy_eV_per_atom": -0.707, "energy_above_hull_meV_per_atom": 53, "cohesive_energy_eV_per_atom": 2.94, "band_gap_eV": 6.14, "gap_is_direct": true, "least_direct_gap_eV": 6.14, "density_g_per_cm3": 2.78, "volume_Å3_per_atom": 18.39, "magnetic_order": "none", "dimensions_of_bonding": 3, "is_polar": false, "nearest_neighbours_Å": {"Cl–O": 1.45, "Rb–O": 3.2}, "neighbours": {"Rb": "12 O at 3.20 Å", "Cl": "4 O at 1.45 Å", "O": "1 Cl at 1.45 Å and 3 Rb at 3.20 Å"}, "lowest_mixture_of_other_formulas": [{"formula": "O2", "space_group": "C2/m", "share_of_atoms": 0.667, "formation_energy_eV_per_atom": -0.028, "structure_is_from": "the Materials Project"}, {"formula": "RbCl", "space_group": "Fm-3m", "share_of_atoms": 0.333, "formation_energy_eV_per_atom": -2.225, "structure_is_from": "the Materials Project"}], "energy_above_that_mixture_meV_per_atom": 53}, "measured": ["Measured on RbClO4 (Pnma): density 3.01 g/cm³.", "Measured on RbClO4 (Pnma): formation enthalpy -103.87 kcal/mol, or -0.75071 eV/atom (298 K).", "Measured on RbClO4 (Pnma): formation enthalpy -437.19 kJ/mol (298 K).", "Measured on RbClO4 (orthorhombic, Pnma): formation enthalpy -434.4 kJ/mol (298 K).", "Measured: volume 18.65 Å³/atom (diffraction)."], "notes_on_the_results": {"notes": ["Another structure of this formula, a measured one (COD 5910290) in space group Pnma, lies 35 meV per atom below the crystal. That structure has a formation energy of −0.742 eV per atom and 16.7 Å³ per atom, and is listed with 24 atoms in its primitive cell. On its own mesh of k-points, that structure's gap is 6.7 eV in r²SCAN.", "The relaxed crystal is itself among the listed phases, one from the Materials Project, and the Materials Project or the COD lists a sample in its space group.", "No moments survive from a start with parallel spins.", "The band gap is direct, at Γ. The valence bands are as high at L, to within 0.01 eV."]}, "run_times": {"relaxation_and_ground_state": ["r²SCAN single point, 2 runs (6 atoms): 7 s (7×7×7 k-mesh) and 8 s (5×5×5 k-mesh, spin-polarised) on 4 vCPUs (AMD EPYC).", "r²SCAN relaxation (6 atoms, 5×5×5 k-mesh, 5 steps): 6 s on 4 vCPUs (AMD EPYC).", "r²SCAN single point with band energies, 2 runs (6 atoms, 5×5×5 k-mesh): 5 s (bands at 5 k-points) and 7 s (bands at 30 k-points) on 4 vCPUs (AMD EPYC).", "Together these used 2.2 vCPU-minutes."]}}